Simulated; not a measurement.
{"formula": "SrLaFeRuO6", "space_group": "Pc", "property": "band gap", "method": {"name": "HSE06, without phonons or spin–orbit coupling", "program": "dft", "known_error": "In our tests on 44 magnetic insulators of 3d metals, HSE06 missed the measured gap, mostly an edge of absorption, by 0.7 eV on average, and was usually too wide."}, "notes": ["Whether the gap is direct is judged in the zone of the magnetic cell, which is twice as large as the crystal's primitive cell and folds its bands.", "An atomic sphere holds only a third to three quarters of a 4d or 5d ion's spin.", "The remaining notes are on the crystal's structure and ground state.", "r²SCAN+U can choose the wrong magnetic order, or give one to a crystal that really has none."], "caution": "Some of these results are doubtful; see the notes after them.", "structure": {"cell": {"a": 5.558, "b": 5.549, "c": 9.713, "beta": 125.36}, "sites": [["Sr", "2a", 0, 0.2252, 0], ["La", "2a", 0.4952, 0.2844, 0.5031], ["Fe", "2a", 0.7474, 0.244, 0.2502], ["Ru", "2a", 0.2458, 0.2495, 0.7506], ["O", "2a", 0.001, 0.4752, 0.7826], ["O", "2a", 0.0768, 0.0311, 0.2863], ["O", "2a", 0.4352, 0.477, 0.2214], ["O", "2a", 0.4986, 0.0376, 0.7125], ["O", "2a", 0.5541, 0.262, 1.002], ["O", "2a", 0.927, 0.2425, 0.4993]], "relaxed_in": "r²SCAN+U (U = 2.5 eV on Fe)", "starting_structure": "a calculated one from the Materials Project"}, "values": {"band_gap_eV": 1.67, "gap_type": "indirect", "least_direct_gap_eV": 1.77, "sizes_of_the_largest_moments_within_atomic_spheres_μB": {"Fe": 3.97, "Ru": 1.18, "O": 0.18}}, "ground_state": {"method": "r²SCAN+U", "program": "dft", "energy_above_hull_meV_per_atom": 8, "band_gap_eV": 0.34, "magnetic_order": "antiferromagnetic"}, "notes_on_the_results": {"notes": ["HSE06 can hold up moments and open a false gap in a compound of a 4d or 5d metal that is really a metal, as many ruthenates and molybdates are.", "The remaining notes are on the crystal's structure and ground state.", "Against the structure on which the magnetic orders were first compared, the lowest one's relaxation shifts atoms by up to 0.05 Å.", "The ground state leaves out spin–orbit coupling, which is strong on Ru, and can change or remove the moments, and with them the order and any gap."]}, "run_times": {"this_property": ["HSE06 single point with band energies (40 atoms, 18 k-points, bands at 8 k-points, spin-polarised): 3.3 min on 32 vCPUs (AMD EPYC)."]}}